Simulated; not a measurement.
{"material": "amorphous SiO₂/largely crystalline HfO₂ with an oxide layer of 50% La and 50% Lu", "family": "dipole layers between amorphous silica and largely crystalline hafnia", "design": {"dopant": "La", "codopant": "Lu", "share": 50}, "added_cations_1e14_per_cm2": {"La": 3.63, "Lu": 3.63}, "method": "Learned potentials made this structure. NEP89 quenched the two films, and PET-MAD relaxed them, and then, with every mass set to 25 u, melted the middle of the stack at 5000 K, held it at 3200 K for 4.5 ps, cooled it to 1400 K in 9 ps and then to 100 K, and relaxed it. r²SCAN at 500 eV (PAW, Γ point, dipole correction) then relaxed it for up to 12 steps, towards 0.12 eV/Å. Atoms tagged 0 stayed where the potentials put them, and those tagged 2 moved as one body. The undoped stacks' and crystalline oxides' values were calculated beforehand in the DFT code, with the same PAW files. A threshold shift is the vacuum step of a blank, which is the same stack with a layer of HfO₂, less this stack's.", "check_against_measurements": "This method missed its check: for six elements, differences between mean shifts were 0.32 V off, where 0.25 was allowed and predicting no change gives 0.44. That supports a large change's direction, and not its size. The other quantities are unchecked. No measured shift was compared for Lu.", "limits": "There is no silicon channel, gate metal or fixed charge, and the layer was put at the interface by hand. The potentials have no explicit long-range electrostatics. PET-MAD's energies favour large dipoles more than r²SCAN's do, so it probably exaggerates differences between layers. The slab's free faces can set its gap. The melt's height is fixed by an assumed volume for each oxide, which the added thickness mostly repeats.", "note": "This is one small glass. Its step scatters from glass to glass by 0.6 to 1.2 V, depending on the layer, so only the mean of many is a prediction. A state's shares are as the DFT code divides it among the atoms, and another division would give other shares.", "zero_of_the_shifts": "The blank only adds HfO₂ to HfO₂, which should shift nothing, yet its vacuum step lies 0.26 ± 0.05 V from that of the stack with no layer, for an unknown cause. So the zero of these shifts is unsure by about that much, and those from the blank were mostly more negative than the measured ones.", "threshold_shift_of_all_cells_V": {"mean": -0.413, "standard_error": 0.068, "cells": 128, "mean_from_the_stack_with_no_layer": -0.148}, "r2SCAN": {"vacuum_step_hafnia_less_silica_eV": -1.005, "slab_gap_eV": 4.468, "highest_filled_state_shares": {"O": 0.9, "Si": 0.01, "Hf": 0.01, "Lu": 0.07, "La": 0.01}, "lowest_empty_state_shares": {"O": 0.4, "Si": 0.0, "Hf": 0.6, "Lu": 0.0, "La": 0.0}, "threshold_shift_V": -0.423, "largest_force_left_eV_per_angstrom": 0.112, "dopants": {"La": {"effective_coordination_number": 5.59, "oxygen_bond_angstrom": 2.417, "share_of_its_oxygens_on_Si": 0.71, "share_of_its_oxygens_on_Hf": 0.33}, "Lu": {"effective_coordination_number": 5.83, "oxygen_bond_angstrom": 2.248, "share_of_its_oxygens_on_Si": 0.8, "share_of_its_oxygens_on_Hf": 0.25}}, "Si_O_Si_bridges": 37, "oxygens_on_one_Si": 22, "O_O_bonds": 0}, "structure_from_the_learned_potentials": {"cell_angstrom": [10.5, 10.5, 29.0], "elements": "O Si Si Si O O O Si O O O Si Si O Si O Si Si Si O Si O O Si O O O Si Si O O O O O Si O O Si O O Si O O O O Si O O Si O O O O Si O Si O O O Si Si O O Si O O O O O O O O O O O O O O O Hf O O O Hf O O O Hf O O Hf O Hf O O O O Hf O O O Hf O O Hf O O Hf Hf Hf O O O Hf O Hf O O O O O Hf Hf Hf Hf O O O Hf Hf O O Hf O O O Hf Hf Hf O Hf O O O O O O O O O O O Lu La Lu O La Lu Lu La O O La O", "tags": "00111100000110111001000110100110001110100111110011010100111110001101111012212111111212121221211121122221122121122121221212122111122212221121222111111111111111111111", "positions_angstrom": [[3.377, 3.662, 5.756], [4.443, 4.417, 6.74], [7.068, 6.463, 8.899], [3.732, 8.696, 12.264], [9.395, 7.639, 13.757], [3.482, 5.173, 13.336], [4.053, 10.207, 8.205], [3.452, 9.07, 7.202], [10.32, 10.194, 5.57], [0.429, 7.787, 6.853], [9.6, 4.135, 7.067], [10.226, 4.099, 14.178], [4.141, 10.494, 9.816], [0.727, 4.237, 5.112], [4.437, 1.883, 14.466], [5.228, 8.524, 12.83], [2.106, 8.307, 16.023], [1.226, 7.245, 8.201], [0.24, 4.218, 8.186], [1.556, 2.893, 11.564], [5.361, 7.169, 6.684], [0.87, 9.965, 8.024], [9.397, 2.346, 5.079], [9.451, 8.506, 9.852], [0.483, 1.44, 9.848], [4.699, 8.564, 6.298], [7.37, 1.331, 11.839], [9.644, 3.925, 5.48], [10.428, 0.563, 8.7], [10.24, 4.215, 18.239], [7.051, 3.271, 13.329], [4.219, 6.012, 6.617], [7.773, 5.666, 7.712], [6.551, 6.678, 5.692], [8.859, 9.008, 14.435], [4.984, 1.733, 12.942], [10.338, 3.985, 9.77], [0.819, 9.331, 6.524], [7.516, 9.729, 13.836], [2.749, 7.837, 8.039], [1.814, 3.294, 5.959], [8.118, 7.509, 9.612], [3.025, 1.086, 10.299], [9.954, 10.182, 14.066], [4.423, 0.482, 15.237], [2.925, 5.715, 11.938], [6.019, 4.172, 6.347], [0.948, 5.666, 8.297], [6.229, 2.485, 12.142], [5.645, 0.355, 10.133], [9.992, 1.498, 7.446], [9.207, 9.993, 9.162], [1.41, 1.772, 5.548], [4.916, 4.376, 9.824], [2.364, 9.515, 6.074], [7.235, 5.285, 6.202], [10.328, 2.486, 14.389], [1.381, 5.446, 11.474], [0.388, 7.828, 9.502], [1.604, 1.366, 11.013], [0.496, 4.106, 11.288], [4.112, 3.984, 8.265], [5.928, 7.349, 8.212], [10.37, 1.303, 5.865], [6.248, 5.36, 9.749], [3.801, 9.149, 10.691], [1.483, 3.366, 7.557], [9.928, 4.162, 12.516], [2.773, 7.353, 12.087], [1.031, 0.34, 12.089], [3.811, 5.222, 10.657], [8.346, 4.826, 5.086], [8.981, 4.776, 15.059], [3.352, 5.334, 22.104], [10.351, 0.083, 22.101], [3.403, 1.482, 18.284], [6.85, 7.861, 21.913], [8.535, 3.962, 20.126], [1.561, 6.804, 20.159], [3.468, 7.862, 19.812], [5.187, 6.706, 20.212], [1.194, 8.095, 14.682], [0.979, 9.376, 19.548], [10.352, 3.86, 23.489], [0.045, 1.388, 18.115], [8.6, 2.566, 23.861], [7.801, 1.672, 15.656], [1.601, 1.197, 22.383], [5.216, 9.246, 20.179], [5.1, 7.819, 23.869], [3.352, 3.859, 23.486], [8.576, 9.117, 19.415], [5.103, 1.196, 22.383], [8.507, 6.678, 20.318], [8.605, 1.504, 20.122], [3.668, 8.141, 15.814], [3.35, 2.608, 21.9], [1.721, 0.259, 18.41], [5.101, 1.493, 20.319], [1.605, 5.006, 23.92], [3.351, 0.081, 22.098], [8.601, 6.452, 22.401], [1.6, 2.566, 23.854], [1.607, 9.825, 16.539], [1.498, 5.489, 18.299], [8.602, 10.263, 23.917], [10.352, 5.336, 22.108], [6.84, 8.102, 19.708], [10.35, 9.116, 23.496], [3.334, 2.801, 19.829], [3.458, 6.369, 18.463], [5.101, 2.565, 23.855], [10.344, 2.611, 21.902], [8.565, 5.336, 18.715], [5.102, 5.005, 23.919], [10.199, 7.958, 19.812], [10.342, 7.863, 21.914], [8.598, 7.82, 23.875], [6.578, 1.43, 18.253], [6.85, 2.609, 21.901], [10.021, 6.707, 18.183], [8.601, 1.199, 22.386], [6.875, 2.733, 19.724], [5.103, 6.448, 22.397], [6.853, 3.858, 23.489], [3.359, 9.385, 18.503], [1.61, 1.476, 20.238], [5.037, 5.404, 16.201], [5.022, 0.13, 18.721], [3.351, 9.114, 23.492], [6.853, 5.334, 22.105], [1.602, 10.261, 23.914], [10.326, 2.719, 19.699], [5.1, 10.261, 23.915], [1.598, 7.82, 23.868], [8.603, 5.007, 23.921], [3.412, 4.487, 15.257], [5.272, 5.498, 18.164], [6.851, 9.114, 23.495], [1.489, 7.071, 16.874], [1.601, 6.449, 22.397], [6.852, 0.081, 22.101], [3.349, 7.859, 21.912], [6.282, 9.341, 17.776], [6.931, 6.667, 18.236], [2.917, 2.562, 14.464], [2.809, 9.588, 13.213], [5.528, 3.207, 10.815], [1.757, 4.007, 19.756], [0.971, 5.018, 14.682], [5.063, 3.118, 15.302], [5.006, 3.916, 19.426], [0.708, 8.65, 12.656], [5.593, 8.997, 15.323], [10.213, 6.686, 15.558], [2.502, 4.355, 17.011], [6.903, 9.575, 11.427], [7.101, 3.664, 15.603], [8.52, 1.433, 13.72], [8.441, 0.226, 17.572], [7.117, 4.113, 17.87], [9.402, 8.809, 11.416], [1.553, 0.728, 14.504], [8.72, 8.676, 16.012]]}, "structure_after_r2SCAN": {"cell_angstrom": [10.5, 10.5, 29.0], "elements": "O Si Si Si O O O Si O O O Si Si O Si O Si Si Si O Si O O Si O O O Si Si O O O O O Si O O Si O O Si O O O O Si O O Si O O O O Si O Si O O O Si Si O O Si O O O O O O O O O O O O O O O Hf O O O Hf O O O Hf O O Hf O Hf O O O O Hf O O O Hf O O Hf O O Hf Hf Hf O O O Hf O Hf O O O O O Hf Hf Hf Hf O O O Hf Hf O O Hf O O O Hf Hf Hf O Hf O O O O O O O O O O O Lu La Lu O La Lu Lu La O O La O", "tags": "00111100000110111001000110100110001110100111110011010100111110001101111012212111111212121221211121122221122121122121221212122111122212221121222111111111111111111111", "positions_angstrom": [[3.377, 3.662, 5.756], [4.443, 4.417, 6.74], [7.055, 6.444, 8.901], [3.802, 8.608, 12.152], [9.418, 7.45, 13.457], [3.483, 5.107, 13.187], [4.053, 10.207, 8.205], [3.452, 9.07, 7.202], [10.32, 10.194, 5.57], [0.429, 7.787, 6.853], [9.6, 4.135, 7.067], [10.292, 3.908, 14.085], [4.201, 10.57, 9.773], [0.727, 4.237, 5.112], [4.608, 1.512, 14.25], [5.269, 8.304, 12.722], [2.184, 7.981, 15.646], [1.226, 7.245, 8.201], [0.24, 4.218, 8.186], [1.617, 2.932, 11.467], [5.361, 7.169, 6.684], [0.87, 9.965, 8.024], [9.397, 2.346, 5.079], [9.418, 8.53, 9.801], [0.472, 1.43, 9.852], [4.699, 8.564, 6.298], [7.56, 1.311, 11.564], [9.644, 3.925, 5.48], [10.428, 0.563, 8.7], [10.287, 3.914, 17.792], [7.073, 3.212, 13.1], [4.219, 6.012, 6.617], [7.773, 5.666, 7.712], [6.551, 6.678, 5.692], [8.865, 8.799, 14.141], [5.259, 1.376, 12.752], [10.306, 3.972, 9.743], [0.819, 9.331, 6.524], [7.56, 9.599, 13.566], [2.749, 7.837, 8.039], [1.814, 3.294, 5.959], [8.102, 7.505, 9.6], [3.01, 1.026, 10.31], [10.008, 9.963, 13.98], [4.614, 0.132, 15.054], [2.903, 5.676, 11.817], [6.019, 4.172, 6.347], [0.948, 5.666, 8.297], [6.339, 2.358, 11.928], [5.686, 0.558, 9.967], [9.992, 1.498, 7.446], [9.178, 9.982, 9.056], [1.41, 1.772, 5.548], [4.91, 4.338, 9.782], [2.364, 9.515, 6.074], [7.235, 5.285, 6.202], [10.407, 2.303, 14.247], [1.324, 5.466, 11.435], [0.376, 7.84, 9.508], [1.605, 1.38, 11.01], [0.494, 4.091, 11.236], [4.112, 3.984, 8.265], [5.928, 7.349, 8.212], [10.37, 1.303, 5.865], [6.228, 5.346, 9.741], [4.118, 9.181, 10.645], [1.483, 3.366, 7.557], [9.93, 4.041, 12.45], [2.833, 7.317, 11.826], [0.985, 0.379, 12.08], [3.754, 5.153, 10.547], [8.346, 4.826, 5.086], [9.047, 4.615, 14.932], [3.364, 5.02, 21.623], [10.363, -0.23, 21.62], [3.386, 1.156, 17.83], [6.863, 7.548, 21.432], [8.586, 3.66, 19.678], [1.54, 6.375, 19.7], [3.432, 7.626, 19.342], [5.222, 6.434, 19.734], [1.259, 7.742, 14.33], [1.301, 8.896, 19.275], [10.364, 3.546, 23.008], [0.133, 1.029, 17.664], [8.612, 2.253, 23.38], [7.924, 1.539, 15.344], [1.614, 0.883, 21.902], [5.204, 8.963, 19.735], [5.113, 7.505, 23.388], [3.364, 3.545, 23.005], [8.678, 8.832, 18.999], [5.115, 0.882, 21.902], [8.57, 6.373, 19.844], [8.624, 1.198, 19.611], [3.732, 7.8, 15.405], [3.362, 2.294, 21.419], [1.78, -0.119, 18.073], [5.097, 1.192, 19.844], [1.617, 4.693, 23.439], [3.364, -0.233, 21.616], [8.614, 6.138, 21.919], [1.613, 2.252, 23.373], [1.611, 9.454, 16.206], [1.545, 5.163, 17.895], [8.614, 9.949, 23.436], [10.364, 5.022, 21.627], [6.866, 7.84, 19.239], [10.363, 8.802, 23.015], [3.349, 2.509, 19.34], [3.483, 6.103, 18.058], [5.114, 2.252, 23.374], [10.356, 2.298, 21.421], [8.598, 5.033, 18.263], [5.114, 4.692, 23.438], [10.245, 7.654, 19.348], [10.355, 7.549, 21.433], [8.611, 7.506, 23.394], [6.577, 1.164, 17.798], [6.862, 2.296, 21.42], [10.007, 6.441, 17.689], [8.613, 0.886, 21.905], [6.89, 2.457, 19.267], [5.116, 6.134, 21.916], [6.865, 3.545, 23.007], [3.458, 9.076, 17.96], [1.63, 1.134, 19.791], [5.165, 5.144, 15.807], [5.053, -0.148, 18.26], [3.364, 8.801, 23.011], [6.866, 5.021, 21.624], [1.615, 9.948, 23.433], [10.364, 2.414, 19.233], [5.113, 9.948, 23.434], [1.611, 7.506, 23.386], [8.616, 4.694, 23.44], [3.532, 4.168, 14.973], [5.278, 5.218, 17.81], [6.864, 8.8, 23.014], [1.571, 6.786, 16.555], [1.614, 6.135, 21.916], [6.865, -0.232, 21.62], [3.361, 7.546, 21.431], [6.392, 9.038, 17.456], [6.956, 6.378, 17.791], [3.114, 2.245, 14.078], [2.811, 9.508, 13.013], [5.509, 3.153, 10.737], [1.736, 3.658, 19.354], [1.065, 4.749, 14.604], [5.142, 2.764, 15.126], [5.015, 3.635, 19.062], [0.743, 8.536, 12.43], [5.745, 8.538, 15.093], [10.203, 6.515, 15.326], [2.749, 3.973, 16.789], [6.799, 9.588, 11.236], [7.124, 3.5, 15.274], [8.675, 1.231, 13.445], [8.47, 0.006, 17.162], [7.096, 3.825, 17.535], [9.36, 8.925, 11.336], [1.59, 0.598, 14.441], [8.62, 8.392, 15.691]]}, "run_times": ["melt and quench of 2 cells with the learned potential PET-MAD, 64 runs (164 atoms): 2,017 to 5,329 s each on 4 vCPUs (AMD EPYC, Intel Xeon).", "r²SCAN relaxation, 128 runs (164 atoms): 129 to 757 s each on 16 vCPUs (AMD EPYC, Intel Xeon).", "HSE06 single point, 4 runs (164 atoms): 446 to 732 s each on 16 vCPUs (AMD EPYC, Intel Xeon)."]}